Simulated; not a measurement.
{"formula": "Y4FeGa12", "space_group": "Im-3m", "property": "Raman spectrum", "method": {"name": "harmonic modes at Γ, from force constants by displacements in r²SCAN", "program": "The DFT code, with our own scripts for the modes and their symmetries", "known_error": "In our tests on 8 metals, half of 23 measured Raman lines were met within 2.1%, but three were 13 to 15% off."}, "notes": ["The lines' areas aren't calculated.", "Scattering by magnons is left out.", "The k-points can move a metal's low modes far: in our tests a denser mesh raised one by half in one metal, and made a large imaginary one real in another.", "The remaining notes are on the crystal's structure and ground state.", "r²SCAN puts the magnetic metals Cr, Fe and Co too low in energy beside many of their compounds, so one that has been made can seem unstable, most of all where that element is among its competing phases.", "r²SCAN can give a metal moments that are too large, or that the real one lacks, and can choose the wrong order."], "caution": "Some of these results are doubtful; see the notes after them.", "values": {"lines_allowed_by_symmetry": 5, "strongest_line_cm-1": null, "strongest_line_percent_of_area": null, "strongest_line_efficiency_1e-9_per_cm_per_sr": null, "total_efficiency_1e-9_per_cm_per_sr": null, "lines": [{"frequency_cm-1": 99, "symmetry": "Eg", "kinetic_energy_and_motion": "Ga 100%"}, {"frequency_cm-1": 128, "symmetry": "T2g", "kinetic_energy_and_motion": "Ga 100%"}, {"frequency_cm-1": 160, "symmetry": "A1g", "kinetic_energy_and_motion": "Ga 100%"}, {"frequency_cm-1": 162, "symmetry": "T2g", "kinetic_energy_and_motion": "Ga 100%"}, {"frequency_cm-1": 171, "symmetry": "Eg", "kinetic_energy_and_motion": "Ga 100%"}], "optical_modes_by_where_symmetry_allows_them": {"Raman": "A1g + 2Eg + 2T2g", "infrared": "6T1u", "neither Raman nor infrared": "A2g + A2u + Eu + 2T1g + 3T2u"}}, "structure": {"cell": {"a": 8.553}, "sites": [["Y", "8c", 0.25, 0.25, 0.25], ["Fe", "2a", 0, 0, 0], ["Ga", "12d", 0.25, 0, 0.5], ["Ga", "12e", 0.2898, 0, 0]], "relaxed_in": "r²SCAN", "starting_structure": "a measured one from the Crystallography Open Database"}, "ground_state": {"method": "r²SCAN", "program": "dft", "energy_above_hull_meV_per_atom": 21, "magnetic_order": "ferromagnetic"}, "notes_on_the_results": {"notes": ["In r²SCAN the crystal has no gap, so any laser would be in resonance.", "A separate calculation of its harmonic spectrum, by frozen waves, found no imaginary mode at its own wavevectors."]}, "run_times": {"this_property": ["r²SCAN finite-difference Γ-point phonons with their ground state (17 atoms, 7×7×7 k-mesh, spin-polarised): 8.4 min on 16 vCPUs (AMD EPYC)."]}}